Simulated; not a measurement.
{"formula": "Rh3Al4", "space_group": "R-3m", "property": "relaxed structure and formation energy", "method": {"name": "r²SCAN", "program": "dft", "known_error": "On alloys and other crystals with few anions or none in our tests, it missed measured formation enthalpies by 0.05 eV per atom and volumes by 1.5% on average. Its competing phases and elements may have used any of our builds. Put on one zero, their energies agreed within 0.13 meV per atom in nine of ten, but about one magnetic run in fifty ended in another state."}, "notes": ["A learned potential took the relaxation's first steps, and DFT finished it. No distortion of lower symmetry was looked for, except any that an order of spins or orbitals brings, so the crystal may be unstable against one.", "The hull is built from a list of measured and predicted phases of these elements, in the same method. Most of those were relaxed by a learned potential and then loosely by DFT, which in a few left the potential's cell as it was.", "In our tests the cohesive energies of 22 transition metals missed by 0.4 eV per atom on average, and a compound carries its elements' errors in proportion.", "The states at the Fermi level are averaged over about 0.1 eV.", "A label such as Rh1 counts that element's sites, in the structure's order.", "The formation energy is relative to fcc Rh and fcc Al.", "Our list of phases has no other structure of this formula, so none was compared."], "structure": {"cell": {"a": 4.187, "c": 20.204}, "sites": [["Rh", "3a", 0, 0, 0], ["Rh", "6c", 0, 0, 0.2527], ["Al", "6c", 0, 0, 0.1291], ["Al", "6c", 0, 0, 0.3815]], "relaxed_in": "r²SCAN", "before_relaxation": {"source": "a calculated one from the Alexandria database", "space_group": "R-3m", "cell": {"a": 4.221, "c": 20.325}, "sites": [["Rh", "3a", 0, 0, 0], ["Rh", "6c", 0, 0, 0.2525], ["Al", "6c", 0, 0, 0.129], ["Al", "6c", 0, 0, 0.3818]]}}, "values": {"formation_energy_eV_per_atom": -0.979, "energy_above_hull_meV_per_atom": 64, "cohesive_energy_eV_per_atom": 5.36, "band_gap_eV": 0.0, "states_at_fermi_level_per_eV_per_atom": 0.48, "unenhanced_sommerfeld_coefficient_mJ_per_K2_per_mol_of_atoms": 1.13, "density_g_per_cm3": 6.77, "volume_Å3_per_atom": 14.61, "magnetic_order": "none", "dimensions_of_bonding": 3, "is_polar": false, "nearest_neighbours_Å": {"Rh–Al": 2.5}, "neighbours": {"Rh1": "8 Al at 2.61 Å and 6 Rh at 2.92 Å", "Rh2": "8 Al at 2.50 to 2.61 Å and 3 Rh at 2.92 Å", "Al1": "5 Rh (1 at 2.50 and 4 at 2.61 Å) and 6 Al (3 at 2.86 and 3 at 2.92 Å)", "Al2": "7 Rh (3 at 2.51, 1 at 2.60 and 3 at 2.61 Å) and 3 Al at 2.92 Å"}, "lowest_mixture_of_other_formulas": [{"formula": "RhAl", "space_group": "Pm-3m", "share_of_atoms": 0.667, "formation_energy_eV_per_atom": -1.167, "structure_is_from": "the Materials Project"}, {"formula": "Rh2Al5", "space_group": "P6_3/mmc", "share_of_atoms": 0.333, "formation_energy_eV_per_atom": -0.797, "structure_is_from": "the Materials Project"}], "energy_above_that_mixture_meV_per_atom": 64}, "notes_on_the_results": {"notes": ["The relaxed crystal is itself among the listed phases, one from Alexandria.", "No lower state came from starting with parallel spins."]}, "run_times": {"relaxation_and_ground_state": ["The learned potential PET-MAD, first guess at the structure, which DFT may not use (7 atoms): 12 s on 4 vCPUs (Intel Xeon).", "r²SCAN single point, 5 runs (7 atoms): from 5 s (108 k-points, spin-polarised) to 16 s (864 k-points) on 4 vCPUs, summing to 55 s.", "r²SCAN relaxation (7 atoms, 392 k-points, 5 steps): 29 s on 4 vCPUs (AMD EPYC 7R43).", "r²SCAN single point with band energies (7 atoms, 500 k-points, bands at 213 k-points): 11 s on 4 vCPUs (Intel Xeon 6975P-C).", "Together these used 7.1 vCPU-minutes."]}}